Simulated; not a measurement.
{"material": "amorphous Hf₅₀Al₃₇Ta₁₃ oxide", "nominal_atomic_percent": {"Al": 12.85, "Hf": 17.36, "O": 65.28, "Ta": 4.51}, "how_its_cells_were_made": "The learned potential PET-MAD-S 1.6 cooled 6 melts of about 100 atoms (starting temperature 4100 to 4400 K) at 90 to 96 K/ps, with its pressure corrected to DFT's, to 45% of their starting temperature, and then to 300 K in a few ps. VASP, in r²SCAN+rVV10 without spin, then relaxed each glass's atoms and volume at 0 K. Springs kept the hot anions from pairing. So fast a quench leaves more disorder than a real glass has, and the composition may really crystallise or unmix.", "cell": "Number 3 of 6. One cell's values scatter about the glass's.", "atoms_in_the_cell": {"Al": 13, "Hf": 17, "O": 66, "Ta": 5}, "structure": {"method": "A learned potential's quench, last relaxed in r²SCAN+rVV10 by our DFT code.", "cubic_cell_side_angstrom": 10.486, "positions_angstrom": {"Al": [[5.26, 3.96, 6.71], [6.1, 0.8, 5.63], [0.02, 2.26, 5.2], [4.51, 0.06, 3.43], [0.44, 7.23, 5.89], [4.68, 4.13, 3.37], [2.41, 8.13, 0.52], [8.19, 3.64, 10.36], [4.02, 5.87, 1.24], [6.51, 2.0, 1.69], [9.31, 4.82, 7.94], [8.97, 6.68, 3.56], [7.27, 5.17, 1.97]], "Hf": [[8.62, 8.41, 0.92], [7.06, 9.26, 8.53], [2.87, 1.95, 5.64], [7.55, 3.53, 4.83], [5.7, 7.69, 3.6], [7.95, 10.19, 3.47], [6.16, 6.21, 9.28], [9.99, 1.97, 8.55], [7.63, 6.66, 6.37], [10.42, 7.42, 8.96], [0.11, 5.59, 1.15], [5.19, 9.38, 0.65], [2.47, 10.19, 8.61], [4.17, 7.59, 6.58], [2.57, 2.2, 2.01], [6.63, 1.76, 8.52], [9.58, 10.06, 6.76]], "O": [[6.87, 2.42, 0.04], [1.29, 3.4, 5.56], [0.03, 7.55, 0.51], [9.66, 2.36, 0.03], [2.83, 1.36, 7.5], [7.15, 9.68, 1.6], [6.71, 8.01, 10.29], [0.27, 8.5, 7.12], [7.36, 1.43, 4.55], [4.63, 9.0, 2.55], [8.03, 8.77, 6.77], [8.37, 0.6, 8.37], [9.55, 1.67, 6.5], [0.24, 3.65, 7.79], [3.52, 3.78, 6.43], [1.89, 8.53, 2.29], [9.52, 2.92, 3.92], [5.6, 4.27, 4.92], [0.26, 6.02, 7.33], [3.32, 9.2, 7.19], [0.97, 3.63, 1.8], [9.61, 10.11, 4.7], [2.15, 6.27, 1.25], [5.71, 7.85, 7.98], [3.65, 7.75, 4.57], [8.23, 6.39, 8.27], [8.41, 4.65, 6.28], [8.97, 8.79, 9.42], [1.74, 8.23, 9.34], [5.97, 5.36, 7.46], [8.86, 4.13, 1.53], [1.62, 6.02, 5.2], [0.51, 0.27, 8.36], [5.09, 1.01, 1.99], [3.86, 3.89, 1.32], [4.98, 3.04, 8.55], [7.86, 5.29, 3.74], [7.73, 8.04, 3.53], [0.22, 6.35, 3.08], [5.92, 7.11, 5.47], [8.27, 3.38, 8.6], [7.13, 5.05, 0.1], [5.74, 6.16, 2.18], [2.33, 4.29, 8.83], [6.32, 3.55, 2.59], [1.13, 8.41, 4.61], [4.48, 0.97, 5.0], [2.75, 0.33, 3.06], [10.02, 5.36, 9.7], [0.67, 1.12, 2.19], [8.18, 1.44, 2.17], [5.94, 0.1, 9.64], [9.31, 6.97, 5.27], [6.41, 2.57, 6.54], [1.19, 0.93, 4.9], [4.14, 7.57, 0.54], [6.15, 0.16, 7.23], [6.09, 9.8, 4.35], [2.8, 2.0, 10.48], [3.41, 2.93, 3.68], [9.77, 9.45, 2.33], [3.01, 6.23, 7.29], [4.51, 5.35, 10.01], [3.26, 9.84, 10.48], [8.59, 6.54, 1.7], [3.59, 5.62, 3.16]], "Ta": [[0.91, 9.91, 3.42], [1.82, 4.72, 6.95], [2.15, 6.88, 3.5], [9.83, 2.46, 2.01], [3.68, 3.55, 9.8]]}}, "density": {"method": "The volume that VASP's r²SCAN+rVV10 gave after the learned potential's quench.", "known_error": "It was 4% from the measured density (root mean square) in 45 oxide glasses and dense films.", "g_per_cm3": 7.7}, "thermal_conductivity": {"method": "Calculated by the harmonic theory of Allen and Feldman, in r²SCAN+rVV10 without spin, by our plane-wave PAW DFT code. That relaxed the cell's atoms again at its volume, to 0.003 eV/Å, and found its force constants by perturbation theory, at 500 eV and Γ. They were interpolated to 4×4×4 wavevectors, with the long-ranged forces of the Born charges. A mode's diffusivity sums its couplings to the others by the heat flux, and we gave that sum's delta function a Gaussian's standard deviation of 1.3 meV, which is four spacings of the lower half of the modes. The modes have Bose–Einstein statistics, and the structure is frozen at every temperature. Anharmonicity, the long free paths of sound waves, any electrons' heat and a film's interfaces are left out.", "known_error": "It usually reads low, and it failed its check on films. For about 55 bulk oxide glasses at room temperature, it gave a median 0.8 of the measured value, and 0.65 to 1.1 for eight in ten. About a quarter of those were measured as diffusivities, which we multiplied by our own heat capacities. For 19 oxide and nitride films the median was 0.8 too, but that range was 0.5 to 1.6, and it predicted the changes between one laboratory's films no better than assuming none. In–Zn and In–Ga–Zn oxides read 0.45 to 0.75, and no oxide of Hf or Zr could be checked. Other temperatures are nearly unchecked, and the cold values can be much lower still, as Si₃N₄'s was at 100 K.", "at_300_k_w_per_m_k": 0.918, "along_x_y_and_z_at_300_k_w_per_m_k": [0.876, 0.918, 0.96], "by_temperature_w_per_m_k": {"100 K": 0.399, "150 K": 0.581, "200 K": 0.726, "250 K": 0.837, "300 K": 0.918, "400 K": 1.02, "500 K": 1.08, "600 K": 1.12}}, "dielectric_response": {"method": "Perturbation theory in r²SCAN+rVV10 by our DFT code, on a shifted 2×2×2 mesh, with the ions' part from the harmonic modes at Γ. One soft mode can dominate that part in a cell.", "known_error": "These weren't themselves checked against measurements. In 356 oxide cells both constants were a median 2% above those of a method in VASP, whose static constant erred by about 25% against measured oxides. That one was 1.6 to 1.8 times too high for five of nine films with much La or Zr, and only 0.4 to 0.6 of the four highest measured constants, those of Nb₂O₅, SrTa₂O₆, LaLuO₃ and a bismuth borate.", "electronic_dielectric_constant": 4.07, "static_dielectric_constant": 18.0, "mean_born_charges_e": {"Al": 3.09, "Hf": 4.91, "O": -2.34, "Ta": 6.12}}, "run_times": ["r²SCAN+rVV10 relaxation, perturbation theory with a field and Allen–Feldman sums in our DFT code (101 atoms): 683 s on 16 vCPUs (AMD EPYC)."]}